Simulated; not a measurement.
{"formula": "Pt2SnS6", "space_group": "C2/m", "property": "doping limits", "method": {"name": "r²SCAN+rVV10 supercells of the charged native defects, at one k-point, corrected for their size, and set against HSE06's band edges", "program": "VASP 6.6.1, with our DFT code for the band edges and the permittivity, and pydefect 0.10.1 for the correction", "known_error": "Where two crystals' limits differed by 0.75 eV or more, the one with the lower value had reached the higher measured carrier density in 26 of 26 p-type pairs, mostly against three oxides, and 36 of 47 n-type ones, and in wide gaps the limits can be too hopeful by 0.7 eV or more."}, "notes": ["The limits are from vacancies of Pt, Sn and S; interstitial Pt, Sn and S; the antisites S on Pt, S on Sn, Pt on S, Pt on Sn, Sn on S and Sn on Pt. Net charges are in brackets, with any spin. With its electrons paired, each is taken at its usual charges, or, if it has none, at growing charges of both signs, up to one that is too great for it, and beyond 4 only as far as its ions' full charges lead. Unpaired electrons are tried where one of those states has a level for them. A listed state needn't be the defect's stable one anywhere in the gap, and at a high charge may include carriers that the host traps beside it. The supercell has 54 atoms, and its images lie 10.7 Å apart. There, at one mean-value k-point, away from Γ, VASP relaxed 73 defect structures with PBEsol, and then, with r²SCAN+rVV10, each defect's best at each charge that it held. A relaxation stops, often at its first step in the second functional, once it is predicted to gain under 4 meV more in the first or 8 meV in the second, and that gain is counted. One that runs out of steps may have up to 50 meV left. The size correction (after Kumagai and Oba) uses a static permittivity of 6.4 to 16.0 by axis.", "A limit is the Fermi level at which the first of these native defects costs nothing, and says nothing of whether a dopant dissolves or is shallow.", "The remaining notes are on the crystal's structure and ground state.", "The gap in r²SCAN+rVV10 is typically 20 to 30% too narrow, by our tests."], "values": {"host_band_gap_eV": 1.93, "p_type_limit_above_valence_band_eV": -0.21, "n_type_limit_below_conduction_band_eV": -0.65, "growth_for_these_limits": "the best for each doping"}, "structure": {"cell": {"a": 11.417, "b": 3.579, "c": 9.937, "beta": 113.78}, "sites": [["Pt", "4i", 0.3312, 0, 0.6641], ["Sn", "2a", 0, 0, 0], ["S", "4i", 0.0165, 0, 0.2647], ["S", "4i", 0.3206, 0, 0.42], ["S", "4i", 0.3257, 0, 0.9016]], "relaxed_in": "r²SCAN+rVV10", "starting_structure": "a calculated one from the Alexandria database"}, "ground_state": {"method": "r²SCAN+rVV10", "program": "our DFT code", "energy_above_hull_meV_per_atom": 0, "magnetic_order": "none"}, "notes_on_the_results": {"notes": ["Aligned by the mean electrostatic potential, HSE06's valence-band top lies 0.27 eV below r²SCAN+rVV10's, and its conduction-band bottom 0.26 eV above r²SCAN+rVV10's, whose gap is 1.40 eV with the supercell's settings. These values leave out spin–orbit coupling, which widens the ground state's gap by 0.02 eV. The chemical potentials are bounded by the crystal's competing phases, calculated in our DFT code with r²SCAN+rVV10 at 0 K. Any lower form of its own formula is ignored.", "p-type limit: −0.21 eV, counted from the valence-band top into the gap, and so inside the band. Only with the Fermi level there would interstitial Sn (3+, spin 1/2) cost nothing. By HSE06's edges that is too near the edge to tell whether p-type doping is hindered. This is in the growth that favours p-type doping most, with chemical potentials, counted from the elements at 0 K, of −1.33 eV for Pt, −1.72 eV for Sn and 0.00 eV for S, in equilibrium with elemental S and solid PtS₂ from the Materials Project.", "In that growth, with the Fermi level at the valence-band top, the formation energies, in the order in which the donors would pin it, are 0.62 eV for interstitial Sn (3+, spin 1/2), 0.87 eV for interstitial Sn (4+), 0.54 eV for interstitial Sn (2+), 1.02 eV for interstitial Pt (3+, spin 1/2), 1.42 eV for interstitial Pt (4+), 0.82 eV for interstitial Pt (2+), 1.28 eV for the S vacancy (2+), 1.32 eV for S on Sn (2+), 1.33 eV for S on Sn (+, spin 1/2), 2.74 eV for Pt on S (2+), 1.42 eV for the S vacancy (+, spin 1/2), 1.44 eV for S on Pt (+, spin 1/2), 1.57 eV for interstitial Pt (+, spin 1/2), 2.22 eV for interstitial Sn (+, spin 1/2) and 2.85 eV for Pt on S (+, spin 1/2). Where a defect costs more at a greater charge, by these energies it never takes that charge with the Fermi level in the gap. Interstitial Sn (3+, spin 1/2) has 6 S at 2.55 to 2.72 Å.", "n-type limit: −0.65 eV, counted from the conduction-band bottom into the gap, and so inside the band. Only with the Fermi level there would the S vacancy (2−) and the Sn vacancy (4−) cost nothing. This is in the growth that favours n-type doping most, with chemical potentials, counted from the elements at 0 K, of −0.83 eV for Pt, −1.16 eV for Sn and −0.26 eV for S, in equilibrium with solid PtSn₂S₆ from our own calculations. The limit depends on how stable solid PtSn₂S₆ really is, for which only a predicted structure was used.", "In that growth, with the Fermi level at the conduction-band bottom, the formation energies, in the order in which the acceptors would pin it, are 1.30 eV for the S vacancy (2−), 2.61 eV for the Sn vacancy (4−), 2.70 eV for the Pt vacancy (4−), 1.59 eV for Sn on S (2−), 2.54 eV for the Pt vacancy (3−, spin 1/2), 1.74 eV for interstitial S (2−), 2.61 eV for the Sn vacancy (3−, spin 1/2), 2.17 eV for S on Pt (2−), 1.23 eV for the S vacancy (−, spin 1/2), 1.45 eV for Sn on S (−, spin 1/2), 2.16 eV for interstitial S (−, spin 1/2) and 2.22 eV for S on Pt (−, spin 1/2). Where a defect costs more at a greater charge, by these energies it never takes that charge with the Fermi level in the gap. Around the S vacancy (2−), its 3 nearest Pt (at first 2.39 Å away) move about 0.05 Å inwards.", "S on Pt (2+) and Pt on S (4+) are left out, since each doesn't hold that charge here, and takes electrons from the valence band or from distant atoms. S on Pt (4−), S on Pt (3−), Pt on S (2−), Pt on S (−), Pt on Sn (2−), Pt on Sn (−), Sn on Pt (2−) and Sn on Pt (−) are left out, since each doesn't hold that charge here, and gives electrons to the conduction band or to distant atoms. Whether a defect holds a charge was tested only in PBEsol or r²SCAN, so a state that is left out might be held with the Fermi level between r²SCAN's band edge and HSE06's. Both limits lie beyond r²SCAN's own band edges, so such a state could pin the Fermi level sooner. A hole or an electron in a wide orbital that is made of a band's own states is taken to move with that band's edge from r²SCAN to HSE06. The formation energies above include that change, which is 0.54 eV for interstitial Pt (4+), 0.27 eV for interstitial Pt (3+, spin 1/2), 0.54 eV for interstitial Sn (4+), 0.27 eV for interstitial Sn (3+, spin 1/2), 0.26 eV for interstitial Sn (+, spin 1/2) and 0.53 eV for Sn on S (2−)."]}, "run_times": {"this_property": ["Our DFT code, r²SCAN single point, 2 runs (9 atoms): 9 s (54 k-points) and 17 s (240 k-points) on 4 vCPUs (AMD EPYC).", "Our DFT code, r²SCAN single point with band energies, 4 runs (9 atoms, 54 k-points): from 10 s (bands at 15 k-points) to 17 s (bands at 103 k-points) on 4 vCPUs (AMD EPYC), summing to 50 s.", "Our DFT code, HSE06 single point with band energies (9 atoms, 120 k-points, bands at 8 k-points): 2.9 min on 16 vCPUs (Intel Xeon).", "Our DFT code, r²SCAN single point with band energies (9 atoms, 135 k-points, bands at 4 k-points): 14 s on 4 vCPUs (Intel Xeon).", "Our DFT code, r²SCAN DFPT Γ-point phonons, permittivity and Born charges with their ground state (9 atoms, 120 k-points, further k-points of its own for the field's response): 1.8 min on 16 vCPUs (Intel Xeon).", "pydefect, finite-size charge corrections, 100 runs: 2 to 5 s each on 4 vCPUs, summing to 4.4 min.", "Its runs, timed or not, include those on the perfect crystal, and any on an element, but not those behind its hull of competing phases."]}}